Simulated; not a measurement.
{"material": "amorphous P₀.₉Hf₀.₁O₂.₄₅ on 4H-SiC", "family": "amorphous insulators on GaN and silicon carbide", "design": {"channel": "4H-SiC", "host": "P", "guest": "Hf", "share": 0.1, "nitrogen": 0}, "what": "one cell of amorphous P₀.₉Hf₀.₁O₂.₄₅", "formula": "Hf3O76P28", "method": "Quenched from the melt with the learned potential PET-MAD, which also gave the vibrations, and relaxed with its cell in r²SCAN (our DFT code). The gap with vibrations is from one snapshot, so its difference from the gap at rest is noisy. A gap is at Γ. It passes over one filled level for every 20 anions, and up to as many empty ones that are spread over fewer than ten atoms. The optical permittivity is from r²SCAN in VASP.", "check_against_measurements": {"summary": "Barriers for holes were compared with 18 photoemission values from three groups, mostly of simple oxides on GaN. A change of insulator within one group's values was 0.63 eV off, against 1.03 eV for predicting no change, but among the metal oxides alone it was hardly better than predicting no change. Barriers for electrons failed the same check (1.6 eV off, no better than no change), and oxynitrides, the interface's own dipole and the other properties are unchecked.", "properties": {"barrier for holes": {"bar": "missed, with an error in a change of 0.63 eV, where 0.5 was allowed and predicting no change gives 1.03", "least_change_taken_as_resolved": "0.65 eV"}}, "failed": {"barrier for electrons": "an error in a change of 1.63 eV, against a bar of 0.50 and 1.60 for predicting no change"}}, "known_limit": "Against 12 measured cases on GaN and SiC, ten of this method's conduction edges were within about 0.8 eV, as often high as low. MgO's was about 3 eV too low, and that of an oxide of Al and Ti 1.5 eV too high. So a change in the barrier for electrons between insulators was no better than predicting none.", "caveats": ["By our own rule, a cell is partly crystallised if its cations' strongest Bragg peak is over half a perfect crystal's. Glassy ones have 0.15 to 0.4 of it, and some lie between.", "The hybrid's gaps of these glasses can miss those of real films by about 2 eV either way. Silica's is 9.9 eV against a measured 8.9 (Afanas'ev and Stesmans, 2000), and MgO's barriers on GaN are 2.3 eV for holes and 0.1 for electrons, against a measured 1.2 and 2.8 (Supardan and colleagues, 2019)."], "quench_ps": 14.1, "partly_crystallised": false, "density_g_cm3": 2.314, "optical_permittivity_zz": 2.125, "gap_ev": {"r2scan": 4.927, "hse06": 6.1, "dielectric_dependent_pbe0": 9.266, "dielectric_dependent_pbe0_with_vibrations": 9.679}, "cations": {"Hf": {"anions_around": 6.333, "median_bond_angstrom": 2.088}, "P": {"anions_around": 4.0, "median_bond_angstrom": 1.563}}, "largest_force_left_ev_angstrom": 0.353, "structure_from_learned_potential": {"lattice_angstrom": [[12.789, 0.0, 0.0], [0.0, 12.789, 0.0], [0.0, 0.0, 12.789]], "sites_fractional": [["P", 0.3194, 0.1981, 0.647], ["O", 0.5358, 0.0381, 0.3739], ["O", 0.8352, 0.6593, 0.5353], ["P", 0.0161, 0.7701, 0.0901], ["O", 0.7168, 0.0389, 0.8703], ["O", 0.2432, 0.4545, 0.6636], ["O", 0.6629, 0.7634, 0.6204], ["O", 0.8106, 0.8915, 0.8602], ["O", 0.5175, 0.8716, 0.692], ["O", 0.446, 0.4881, 0.6276], ["O", 0.1981, 0.2264, 0.6072], ["O", 0.212, 0.0471, 0.4241], ["O", 0.8497, 0.0103, 0.0274], ["O", 0.6818, 0.5894, 0.7136], ["P", 0.9722, 0.1244, 0.4594], ["Hf", 0.2788, 0.9727, 0.5487], ["O", 0.978, 0.8054, 0.9892], ["O", 0.1687, 0.3333, 0.7937], ["P", 0.5132, 0.9387, 0.4221], ["P", 0.9057, 0.6559, 0.6308], ["O", 0.1444, 0.6713, 0.4412], ["P", 0.6743, 0.8292, 0.1184], ["P", 0.4866, 0.7938, 0.2467], ["O", 0.7411, 0.4777, 0.457], ["O", 0.5894, 0.7789, 0.8544], ["O", 0.6721, 0.6157, 0.3568], ["O", 0.7051, 0.7233, 0.095], ["P", 0.2308, 0.4405, 0.7904], ["O", 0.7895, 0.5716, 0.8795], ["O", 0.543, 0.4581, 0.403], ["O", 0.3815, 0.8463, 0.2388], ["O", 0.6784, 0.9083, 0.0188], ["P", 0.5037, 0.7785, 0.7803], ["P", 0.1545, 0.0902, 0.3301], ["O", 0.5911, 0.602, 0.5363], ["O", 0.4989, 0.682, 0.237], ["O", 0.4009, 0.2236, 0.2076], ["O", 0.8659, 0.1553, 0.4407], ["O", 0.8823, 0.9277, 0.3376], ["P", 0.2755, 0.8334, 0.7763], ["P", 0.0938, 0.5631, 0.3928], ["O", 0.3163, 0.1709, 0.7574], ["Hf", 0.2359, 0.8995, 0.1816], ["P", 0.6217, 0.8769, 0.6289], ["P", 0.0922, 0.2545, 0.8496], ["O", 0.6979, 0.9414, 0.6943], ["O", 0.7553, 0.886, 0.2001], ["P", 0.8537, 0.8385, 0.2555], ["O", 0.1646, 0.4769, 0.4116], ["O", 0.218, 0.1816, 0.2818], ["P", 0.7834, 0.9828, 0.7783], ["P", 0.611, 0.6492, 0.6389], ["P", 0.7994, 0.5999, 0.7713], ["O", 0.188, 0.8449, 0.5158], ["P", 0.2649, 0.9594, 0.9774], ["O", 0.9969, 0.0027, 0.4736], ["O", 0.8649, 0.0387, 0.7238], ["O", 0.3916, 0.7902, 0.8192], ["O", 0.8938, 0.5465, 0.2481], ["O", 0.2391, 0.18, 0.0934], ["O", 0.8752, 0.5428, 0.6906], ["O", 0.3532, 0.4069, 0.7918], ["O", 0.1273, 0.7898, 0.1268], ["O", 0.3193, 0.0381, 0.2], ["O", 0.837, 0.711, 0.7281], ["O", 0.1881, 0.8212, 0.3217], ["O", 0.0695, 0.1758, 0.7512], ["O", 0.0547, 0.1537, 0.3726], ["O", 0.0165, 0.817, 0.4243], ["P", 0.7719, 0.9634, 0.9605], ["O", 0.5655, 0.8589, 0.165], ["O", 0.8544, 0.8758, 0.53], ["O", 0.2431, 0.914, 0.8652], ["O", 0.3099, 0.904, 0.6867], ["O", 0.5376, 0.8359, 0.3588], ["O", 0.4118, 0.9183, 0.4819], ["O", 0.9476, 0.8356, 0.183], ["O", 0.1492, 0.0383, 0.6344], ["O", 0.3341, 0.8873, 0.0399], ["O", 0.1689, 0.9768, 0.0427], ["O", 0.1926, 0.5225, 0.8571], ["O", 0.9827, 0.5598, 0.4361], ["O", 0.1616, 0.1832, 0.9208], ["O", 0.2051, 0.7467, 0.7615], ["O", 0.3436, 0.2702, 0.9484], ["P", 0.1115, 0.148, 0.6417], ["P", 0.9307, 0.9011, 0.4503], ["O", 0.0148, 0.6856, 0.6279], ["O", 0.9965, 0.2945, 0.8926], ["O", 0.5076, 0.6799, 0.7002], ["O", 0.8322, 0.742, 0.3156], ["P", 0.3653, 0.4199, 0.6666], ["O", 0.0802, 0.601, 0.2738], ["P", 0.2751, 0.1855, 0.9764], ["P", 0.6339, 0.5221, 0.4212], ["O", 0.9849, 0.6539, 0.1145], ["Hf", 0.8319, 0.5919, 0.3861], ["O", 0.6046, 0.9239, 0.5227], ["O", 0.0183, 0.1717, 0.5658], ["O", 0.3562, 0.1154, 0.571], ["O", 0.1221, 0.0072, 0.2542], ["P", 0.9984, 0.553, 0.1885], ["O", 0.3736, 0.3058, 0.6172], ["O", 0.3176, 0.0693, 0.9515], ["P", 0.1407, 0.7899, 0.423], ["P", 0.3108, 0.1571, 0.1959], ["O", 0.0368, 0.462, 0.1336]]}, "structure_after_r2scan": {"lattice_angstrom": [[12.129, 0.594, 0.182], [0.594, 12.265, 0.206], [0.182, 0.206, 12.671]], "sites_fractional": [["P", 0.2988, 0.2244, 0.6176], ["O", 0.5763, 0.0223, 0.365], ["O", 0.8601, 0.6302, 0.5521], ["P", 0.0215, 0.7632, 0.1026], ["O", 0.6912, 0.027, 0.859], ["O", 0.2002, 0.4921, 0.6373], ["O", 0.6714, 0.7169, 0.6234], ["O", 0.84, 0.9044, 0.8498], ["O", 0.5109, 0.8358, 0.6875], ["O", 0.4031, 0.5296, 0.5703], ["O", 0.1651, 0.2531, 0.5863], ["O", 0.1822, 0.0567, 0.4143], ["O", 0.8315, 0.0395, 0.0129], ["O", 0.7222, 0.5836, 0.7768], ["P", 0.9273, 0.1327, 0.4654], ["Hf", 0.2731, 0.9854, 0.5361], ["O", 0.9476, 0.8147, 0.0234], ["O", 0.1424, 0.3655, 0.7749], ["P", 0.5322, 0.9275, 0.4139], ["P", 0.9386, 0.6445, 0.6405], ["O", 0.1767, 0.6619, 0.4321], ["P", 0.6957, 0.8122, 0.1148], ["P", 0.4965, 0.7831, 0.2403], ["O", 0.8055, 0.4262, 0.4723], ["O", 0.5646, 0.7733, 0.8764], ["O", 0.6804, 0.5734, 0.4129], ["O", 0.7369, 0.6984, 0.109], ["P", 0.2058, 0.473, 0.7656], ["O", 0.8654, 0.5948, 0.9167], ["O", 0.5977, 0.3841, 0.4653], ["O", 0.3851, 0.8488, 0.2334], ["O", 0.7014, 0.8858, 0.0092], ["P", 0.4929, 0.7551, 0.7911], ["P", 0.1162, 0.104, 0.3212], ["O", 0.6485, 0.5143, 0.6108], ["O", 0.5107, 0.6657, 0.2313], ["O", 0.3655, 0.2528, 0.2119], ["O", 0.8103, 0.1583, 0.4546], ["O", 0.8695, 0.92, 0.3495], ["P", 0.2593, 0.8529, 0.7702], ["P", 0.1391, 0.5459, 0.3922], ["O", 0.3052, 0.1987, 0.7303], ["Hf", 0.2327, 0.9123, 0.1742], ["P", 0.6258, 0.8395, 0.6307], ["P", 0.0619, 0.2917, 0.8355], ["O", 0.6944, 0.897, 0.7064], ["O", 0.767, 0.8774, 0.1963], ["P", 0.8515, 0.8217, 0.2755], ["O", 0.2248, 0.4594, 0.4185], ["O", 0.1709, 0.2039, 0.2722], ["P", 0.7696, 0.9784, 0.7642], ["P", 0.6437, 0.605, 0.6838], ["P", 0.8515, 0.6034, 0.8048], ["O", 0.2057, 0.8415, 0.5082], ["P", 0.2651, 0.9839, 0.9703], ["O", 0.9722, 0.006, 0.485], ["O", 0.8225, 0.0488, 0.6893], ["O", 0.3668, 0.766, 0.8077], ["O", 0.9229, 0.5461, 0.2549], ["O", 0.213, 0.2135, 0.0845], ["O", 0.9277, 0.5344, 0.7207], ["O", 0.3361, 0.4357, 0.7478], ["O", 0.137, 0.7964, 0.1151], ["O", 0.3022, 0.0589, 0.1952], ["O", 0.8657, 0.7125, 0.7344], ["O", 0.185, 0.8276, 0.3134], ["O", 0.0402, 0.2077, 0.7424], ["O", 0.0028, 0.1637, 0.3668], ["O", 0.022, 0.8113, 0.4381], ["P", 0.7756, 0.9677, 0.95], ["O", 0.5749, 0.8475, 0.1547], ["O", 0.846, 0.8596, 0.5456], ["O", 0.249, 0.9453, 0.8562], ["O", 0.3098, 0.9128, 0.6764], ["O", 0.5489, 0.8179, 0.352], ["O", 0.4179, 0.9305, 0.4669], ["O", 0.9647, 0.79, 0.2227], ["O", 0.1352, 0.0567, 0.6307], ["O", 0.3431, 0.9047, 0.0315], ["O", 0.1596, 0.0005, 0.035], ["O", 0.169, 0.557, 0.8386], ["O", 0.0224, 0.5392, 0.438], ["O", 0.1364, 0.2132, 0.9102], ["O", 0.1612, 0.7961, 0.7641], ["O", 0.3151, 0.3085, 0.9317], ["P", 0.084, 0.1719, 0.632], ["P", 0.9211, 0.896, 0.4641], ["O", 0.048, 0.678, 0.62], ["O", 0.9589, 0.3413, 0.8786], ["O", 0.5253, 0.6379, 0.7351], ["O", 0.8124, 0.7315, 0.3437], ["P", 0.331, 0.455, 0.6189], ["O", 0.1235, 0.5756, 0.2696], ["P", 0.2528, 0.2191, 0.9662], ["P", 0.6792, 0.4615, 0.4693], ["O", 0.0284, 0.6344, 0.1062], ["Hf", 0.8578, 0.5689, 0.4022], ["O", 0.6141, 0.8904, 0.5222], ["O", 0.9796, 0.1896, 0.5613], ["O", 0.3396, 0.1344, 0.5431], ["O", 0.0944, 0.0194, 0.2443], ["P", 0.0335, 0.5342, 0.1908], ["O", 0.3453, 0.3341, 0.5753], ["O", 0.3129, 0.099, 0.9459], ["P", 0.1538, 0.7869, 0.4206], ["P", 0.2795, 0.1839, 0.192], ["O", 0.068, 0.4302, 0.1436]]}, "run_times": ["r²SCAN and HSE06 on the channel's crystal in our DFT code (8 atoms): 8 s on 16 vCPUs (Intel Xeon).", "melt, quench and vibrations of the glass with PET-MAD, 6 runs (107 atoms): 2,508 to 2,619 s each on 4 vCPUs (AMD EPYC).", "r²SCAN relaxation of the glass in our DFT code, 6 runs (107 atoms): 429 to 899 s each on 16 vCPUs (AMD EPYC, Intel Xeon).", "levels of the glass in our DFT code, once with HSE06 and twice with dielectric-dependent PBE0, 6 runs (107 atoms): 278 to 500 s each on 16 vCPUs (AMD EPYC, Intel Xeon).", "melt and quench of the insulator on the channel with PET-MAD, 10 runs (280 atoms): 971 to 2,320 s each on 16 vCPUs (AMD EPYC).", "r²SCAN relaxation of the stack in our DFT code, 10 runs (376 atoms): 467 to 930 s each on 16 vCPUs (Intel Xeon)."]}